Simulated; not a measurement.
{"formula": "HoOsB4", "space_group": "Pbam", "property": "optical response and colour of a metal", "method": {"name": "r²SCAN", "program": "our DFT code", "known_error": "In our tests on 21 metals, its reflectance near 633 nm missed the measured one by 4 percentage points in the median, but by 19 to 28 in copper, TiN and AuAl₂, and in an earlier test by 38 in VN."}, "notes": ["The spectrum is that of independent particles, without local fields or spin–orbit coupling. The free electrons' damping isn't calculated, but taken as 0.1 eV. The transitions between bands are smeared by 0.1 eV, and their lifetimes, which would smooth peaks and dips, are left out.", "A reflectance is a flat surface's at normal incidence, and the colour is that of its mirror reflection in daylight. They and ε are means over polarisations. The film is free-standing and has that mean ε, and the sunlight is AM1.5G. The sphere is far smaller than the wavelength, and a value for a range is a mean over photon energy. The dip is the lowest clear local minimum from 390 to 750 nm, and its place is only rough.", "The 4f electrons of Ho are held in the core, so every transition from or to them is missing.", "The lowest plasmon is taken as the first energy at which ε₁ rises through zero with an ε₂ under 2, or under 5 if that zero is sharp. The strongest peak of energy loss can lie far higher. Over 8 eV ε₁ often grazes zero, so the plasmon can be many eV wide, and another zero could have counted. Its energy hasn't been tested against measurement.", "The remaining notes are on the crystal's structure and ground state.", "Ho is calculated as trivalent, with its 4f electrons held in the core, so their moment and levels are left out. Its PAW file is pslibrary's, regenerated with an added f projector that was set by agreement with VASP.", "The ground state's values with spin–orbit coupling are our DFT code's without it, plus the changes that VASP finds in r²SCAN, since our DFT code can't add it with our PAW files that hold 4f electrons in the core."], "structure": {"cell": {"a": 5.937, "b": 11.486, "c": 3.554}, "sites": [["Ho", "4g", 0.1283, 0.1501, 0], ["Os", "4g", 0.1412, 0.4064, 0], ["B", "4h", 0.0247, 0.6914, 0.5], ["B", "4h", 0.1125, 0.5468, 0.5], ["B", "4h", 0.1363, 0.9701, 0.5], ["B", "4h", 0.2105, 0.8143, 0.5]], "relaxed_in": "r²SCAN", "starting_structure": "a calculated one from the Materials Project"}, "values": {"unscreened_plasma_energy_of_free_electrons_eV": 3.0, "least_unscreened_plasma_energy_over_polarisations_eV": 2.69, "polarisation_of_plasmon_and_onset": "along a", "lowest_plasmon_eV": 21.79, "interband_onset_eV": null, "reflectance_percent": {"450 nm": 41, "550 nm": 39, "633 nm": 38, "650 nm": 38}, "permittivity_at_633_nm": {"ε1": 9.4, "ε2": 11}, "dip_in_reflectance": {"wavelength_nm": 700, "reflectance_percent": 37}, "interband_ε2": {"0.5 eV": 34, "0.75 eV": 23, "1 eV": 18, "1.25 eV": 17, "1.5 eV": 14, "2 eV": 11, "3 eV": 13, "5 eV": 12}, "colour_CIELAB": {"L*": 69, "a*": 1, "b*": -2, "C*": 2}, "sunlight_absorbed_by_an_opaque_piece_percent": 55, "daylight_through_a_10_nm_film_percent": 34, "width_of_hyperbolic_range_eV": 0.0, "absorption_of_a_small_sphere_in_water_um2_per_um3": {"400 to 700 nm": 10, "700 to 1350 nm": 6.8}, "mean_interband_ε2_from_800_to_2500_nm": 20}, "ground_state": {"method": "r²SCAN", "program": "our DFT code", "energy_above_hull_meV_per_atom": 0, "magnetic_order_without_4f_moments": "none"}, "notes_on_the_results": {"notes": ["The free electrons' plasma energy is 3.00 eV (3.1 along a, 3.1 along b and 2.7 along c). The plasmon is given for light polarised along a, where the crystal conducts best. That polarisation's ε₁ first rises through zero at 0.74 eV, but with an ε₂ of 22 that is too damped to count as a plasmon. The lowest zero that is sharp, or has little loss, is the plasmon at 21.79 eV.", "Up to 8 eV, the mean ε₂ of the transitions between bands has a local peak of 13 at 3.4 eV. For light polarised along a, the ε₂ of the transitions between bands is already over 1 at 0.3 eV, the lowest energy that is looked at, so no onset is given. A clear window, in which it stays under 1 just above the plasmon, is looked for only where the plasmon lies under 5 eV.", "At 633 nm, depending on the polarisation, it reflects 36% along a, 36% along b and 44% along c, a contrast of 8 points.", "Between 0.5 and 5 eV, a small sphere of it in water absorbs with its most prominent peak at 1.64 eV, where its cross-section for each volume is 10 μm² per μm³ and ε is 2.3 + 11i for the polarisation that absorbs most. By 5 eV that cross-section has risen further, to 35. The sphere's plasmon needs ε₁ near −3.5 and a small ε₂.", "From 5.92 eV to 8 eV, the highest that is looked at, ε₁ is negative for one polarisation and positive for another, and that is the widest of several such stretches. But to count as hyperbolic it has to be larger in size than ε₂ in both, and no such range is 0.05 eV wide. Within that stretch it comes nearest at 7.99 eV, where ε is 1.7 + 7.6i along a, 1.9 + 7.3i along b and −1.8 + 8.0i along c."]}, "run_times": {"this_property": ["Our DFT code, r²SCAN single point with independent-particle optics (24 atoms, 252 k-points, 122 empty bands): 13 min on 16 vCPUs (AMD EPYC)."]}}